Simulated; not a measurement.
{"formula": "RbY(SeO3)Cl2", "space_group": "P-1", "property": "surface energy and band edges", "of": {"face": "(0 0 1)", "termination": "Rb, with Cl at 0.42 Å, Cl at 0.81 Å, Se at 2.49 Å, O at 2.82 Å and O at 2.99 Å beneath it as cut"}, "method": {"name": "r²SCAN on a slab, with HSE06 for the band edges that are marked so", "program": "dft", "known_error": "In our tests on ten faces, ionisation energies were on average 0.4 eV off in HSE06 and 0.8 in r²SCAN, and up to 1.1 and 1.7 too low (MgO), and seven faces' affinities 0.3 and 0.4 eV off on average, and up to 0.9 and 1.2; the surface energy is untested."}, "notes": ["The cut breaks 8.7 Rb–Cl (3.30 to 3.39 Å) bonds per nm², for the two new faces together.", "The slab is bare and stoichiometric. A learned potential (PET-OMat) chose its cut and starting positions, from which r²SCAN relaxed it, with its middle held. A reconstruction may have been missed.", "The remaining notes are on the crystal's structure and ground state.", "The gap in r²SCAN is typically 20 to 30% too narrow, by our tests."], "caution": "Some of these results are doubtful; see the notes after them.", "structure": {"cell": {"a": 6.585, "b": 6.991, "c": 8.833, "alpha": 80.98, "beta": 74.71, "gamma": 88.88}, "sites": [["Rb", "2i", 0.2349, 0.2188, 0.3847], ["Y", "2i", 0.1399, 0.7529, 0.9804], ["Se", "2i", 0.3689, 0.2601, 0.9117], ["Cl", "2i", 0.1048, 0.6875, 0.2889], ["Cl", "2i", 0.2438, 0.8293, 0.6654], ["O", "2i", 0.1829, 0.0765, 0.985], ["O", "2i", 0.1858, 0.4301, 0.9708], ["O", "2i", 0.4969, 0.7592, 0.9499]], "relaxed_in": "r²SCAN", "starting_structure": "a calculated one from the Materials Cloud three-dimensional crystals database, as copied in the data set Massive Atomic Diversity", "slab": {"atoms": 48, "thickness_A": 25.2, "surface_cell": {"a": 6.58, "b": 6.99, "gamma": 88.9}}}, "values": {"surface_energy_J_per_m2": 0.11, "ionisation_energy_eV": 6.62, "electron_affinity_eV": 1.69, "ionisation_energy_hse06_eV": 7.23, "electron_affinity_hse06_eV": 1.28, "gap_at_face_eV": 4.93, "tensile_surface_stress_averaged_over_directions_N_per_m": 0.0, "outer_atoms_move_out_from_slab_middle_A": {"Rb": -0.25}}, "ground_state": {"method": "r²SCAN", "program": "dft", "energy_above_hull_meV_per_atom": 0, "magnetic_order": "none"}, "notes_on_the_results": {"notes": ["The face is weakly bound and r²SCAN lacks long-range dispersion forces, so its surface energy may be too low."]}, "run_times": {"this_property": ["The learned potential PET-OMat, first guess at the structure, which DFT may not use (16 atoms): 8 s on 4 vCPUs (AMD EPYC).", "The learned potential PET-OMat, screening and relaxations of candidate slabs, 3 runs (at most 128 atoms): from 77 s (1 face) to 7.2 min (13 faces) on 16 vCPUs (AMD EPYC), summing to 10 min.", "r²SCAN relaxation in a fixed cell, 8 runs (cell with vacuum): from 26 s (32 atoms, 9 k-points, 7 steps) to 45 s (48 atoms, 6 k-points, 7 steps) on 16 vCPUs (Intel Xeon), summing to 4.7 min.", "r²SCAN single point, 8 runs (cell with vacuum): from 14 s (48 atoms, 12 k-points) to 33 s (32 atoms, 12 k-points) on 16 vCPUs, summing to 3.5 min.", "r²SCAN single point, 7 runs: from 12 s (16 atoms, 36 k-points) to 46 s (32 atoms, 4 k-points, cell with vacuum) on 4 vCPUs, summing to 3.2 min.", "r²SCAN single point with band energies, 4 runs (48 atoms, cell with vacuum): from 39 s (12 k-points, bands at 20 k-points) to 72 s (8 k-points, bands at 17 k-points) on 16 vCPUs, summing to 3.8 min.", "r²SCAN single point with band energies, 2 runs (16 atoms, bands at 1 k-point): 8 s (18 k-points) and 18 s (24 k-points) on 4 vCPUs.", "HSE06 single point with band energies (16 atoms, 18 k-points, bands at 6 k-points): 23 s on 16 vCPUs (Intel Xeon).", "HSE06 single point, 4 runs (32 atoms, 4 k-points, cell with vacuum): 46 to 76 s each on 16 vCPUs (Intel Xeon), summing to 4.1 min.", "Together these used 7.3 vCPU-hours.", "These runs were for 4 cuts of its faces together."]}}